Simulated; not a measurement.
{"formula": "ScZrS", "space_group": "P4/nmm", "property": "electric field gradients and quadrupole couplings", "method": {"name": "r²SCAN", "program": "dft", "known_error": "In our tests on 74 crystals, none a known magnet or with a U, 83 quadrupole couplings lay typically 10% from the measured ones, but small ones can be far off, and in four salts with nearly degenerate d orbitals Fe's Mössbauer splittings were mostly 1.6 to 3 times too large."}, "notes": ["The gradients are for atoms at rest. Vzz is the tensor's principal value of largest size. A coupling is the size of eQVzz/h, for the isotope's tabulated quadrupole moment Q (Stone, IAEA, INDC(NDS)-0833, 2021).", "The gradients are those of the magnetic state, whose order, uneven filling of the orbitals or slight distortion can give a site a gradient or an asymmetry that the structure's symmetry forbids. Where it makes a site's atoms differ, the largest is given. An NQR line leaves out the hyperfine field of that order, which would split it."], "caution": "Some of these results are doubtful; see the notes after them.", "structure": {"origin_choice": 2, "cell": {"a": 3.725, "c": 8.674}, "sites": [["Sc", "2c", 0.25, 0.25, 0.1756], ["Zr", "2c", 0.25, 0.25, 0.5702], ["S", "2c", 0.25, 0.25, 0.8701]], "relaxed_in": "r²SCAN", "starting_structure": "a calculated one from the Alexandria database"}, "values": {"sites": {"Sc": {"Vzz_1e21_V_per_m2": -2.44, "asymmetry": 0.0, "Vzz_axis": "along c (towards a neighbouring S)", "isotope": "45Sc", "quadrupole_coupling_size_MHz": 13.0, "highest_NQR_line_MHz": 2.79}, "Zr": {"Vzz_1e21_V_per_m2": -4.75, "asymmetry": 0.0, "isotope": "91Zr", "quadrupole_coupling_size_MHz": 20.2, "highest_NQR_line_MHz": 6.07}, "S": {"Vzz_1e21_V_per_m2": -1.46, "asymmetry": 0.0, "isotope": "33S", "quadrupole_coupling_size_MHz": 2.45, "highest_NQR_line_MHz": 1.23}}}, "ground_state": {"method": "r²SCAN", "program": "dft", "energy_above_hull_meV_per_atom": 83, "magnetic_order": "ferromagnetic"}, "notes_on_the_results": {"notes": ["At Zr and S, a coarser mesh of k-points may change the gradient by up to a quarter, or by 0.04 × 10²¹ V/m² where it is small.", "The remaining notes are on the crystal's structure and ground state.", "DFT often gives a metal weak moments that the real one lacks, so this one's may not be real."]}, "run_times": {"this_property": ["r²SCAN single point with electric field gradients, 2 runs (6 atoms, spin-polarised): 20 s (1,440 k-points) and 34 s (3,388 k-points) on 16 vCPUs (AMD EPYC)."]}}